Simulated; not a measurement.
{"formula": "Sc4RuPd2In", "space_group": "R-3m", "property": "electric field gradients and quadrupole couplings", "method": {"name": "r²SCAN", "program": "our DFT code", "known_error": "In our tests on 74 crystals, 83 quadrupole couplings of various elements lay typically 10% from the measured ones, and within 25% four times in five, though small ones can be far off."}, "notes": ["The gradients are for atoms at rest. Vzz is the tensor's principal value of largest size. A coupling is the size of eQVzz/h, for the isotope's tabulated quadrupole moment Q (Stone, IAEA, INDC(NDS)-0833, 2021). A site's number counts its element's sites in the structure's order.", "Spin–orbit coupling is left out, which can move the gradients at and beside In. In our tests it moved some heavy elements' by next to nothing, and Bi's in Bi₂Se₃ by over half.", "The gradient at Pd is what is left of large parts that cancel. In our repeats of gradients over 0.3 × 10²¹ V/m² that passed our other checks, our DFT code's and VASP's sizes differed by over a quarter at 3 of 36 sites of Pd and 12 of 55 of Pt."], "caution": "Some of these results are doubtful; see the notes after them.", "values": {"sites": {"Sc1": {"Vzz_1e21_V_per_m2": -0.58, "asymmetry": 0.0, "isotope": "45Sc", "quadrupole_coupling_size_MHz": 3.06, "highest_NQR_line_MHz": 0.656}, "Sc2": {"Vzz_1e21_V_per_m2": 0.83, "asymmetry": 0.0, "isotope": "45Sc", "quadrupole_coupling_size_MHz": 4.4, "highest_NQR_line_MHz": 0.944}, "Ru": {"Vzz_1e21_V_per_m2": 4.21, "asymmetry": 0.0, "isotope": "101Ru", "quadrupole_coupling_size_MHz": 46.9, "highest_NQR_line_MHz": 14.1}, "Pd": {"Vzz_1e21_V_per_m2": -1.31, "asymmetry": 0.0, "isotope": "105Pd", "quadrupole_coupling_size_MHz": 20.9, "highest_NQR_line_MHz": 6.27}, "In": {"Vzz_1e21_V_per_m2": -0.98, "asymmetry": 0.0, "Vzz_axis": "along c (towards a neighbouring Sc)", "isotope": "115In", "quadrupole_coupling_size_MHz": 18.3, "highest_NQR_line_MHz": 3.05}}}, "structure": {"cell": {"a": 4.708, "c": 23.222}, "sites": [["Sc", "6c", 0, 0, 0.1152], ["Sc", "6c", 0, 0, 0.3682], ["Ru", "3a", 0, 0, 0], ["Pd", "6c", 0, 0, 0.2488], ["In", "3b", 0, 0, 0.5]], "relaxed_in": "r²SCAN", "starting_structure": "a calculated one from the Alexandria database"}, "ground_state": {"method": "r²SCAN", "program": "our DFT code", "energy_above_hull_meV_per_atom": 63, "magnetic_order": "none"}, "notes_on_the_results": {"notes": ["By Löwdin's projections, In's p orbital along the axis of Vzz holds 0.98 electrons, and the two across it 0.96 each on average. These counts move charge from anions to cations, so they compare only between sites with like neighbours, and to about 0.03 electron. In our tests an imbalance of under 0.2 electron followed the gradient poorly.", "At Sc1, Sc2, Ru and Pd, a coarser mesh of k-points may change the gradient by up to a quarter, or by 0.04 × 10²¹ V/m² where it is small."]}, "run_times": {"this_property": ["Our DFT code, r²SCAN single point with electric field gradients, 2 runs (8 atoms): 8 s (1,372 k-points) and 16 s (2,916 k-points) on 16 vCPUs (AMD EPYC).", "Our DFT code, r²SCAN single point (8 atoms, 784 k-points): 23 s on 4 vCPUs (AMD EPYC).", "Together these used 7.9 vCPU-minutes."]}}